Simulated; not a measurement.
{"material": "amorphous Ga₀.₈Sr₀.₂O₁.₄ on GaN", "family": "amorphous insulators on GaN and silicon carbide", "design": {"channel": "GaN", "host": "Ga", "guest": "Sr", "share": 0.2, "nitrogen": 0}, "what": "one periodic stack of amorphous Ga₀.₈Sr₀.₂O₁.₄ and GaN(0001), with two interfaces", "formula": "Ga160Sr10H18N120O79", "method": "Quenched from the melt with the learned potential PET-MAD, and partly relaxed in r²SCAN with the channel's inner planes held. The barriers use this stack's line-up, HSE06 edges for the channel, and dielectric-dependent PBE0 edges for the vibrating glass. The channel is two mirrored halves, whose backs are capped with hydrogen and face each other across a gap.", "check_against_measurements": {"summary": "Barriers for holes were compared with 18 photoemission values from three groups, mostly of simple oxides on GaN. A change of insulator within one group's values was 0.63 eV off, against 1.03 eV for predicting no change, but among the metal oxides alone it was hardly better than predicting no change. Barriers for electrons failed the same check (1.6 eV off, no better than no change), and oxynitrides, the interface's own dipole and the other properties are unchecked.", "properties": {"barrier for holes": {"bar": "missed, with an error in a change of 0.63 eV, where 0.5 was allowed and predicting no change gives 1.03", "least_change_taken_as_resolved": "0.65 eV"}}, "failed": {"barrier for electrons": "an error in a change of 1.63 eV, against a bar of 0.50 and 1.60 for predicting no change"}}, "known_limit": "Against 12 measured cases on GaN and SiC, ten of this method's conduction edges were within about 0.8 eV, as often high as low. MgO's was about 3 eV too low, and that of an oxide of Al and Ti 1.5 eV too high. So a change in the barrier for electrons between insulators was no better than predicting none.", "caveats": ["By our own rule, a cell is partly crystallised if its cations' strongest Bragg peak is over half a perfect crystal's. Glassy ones have 0.15 to 0.4 of it, and some lie between.", "The hybrid's gaps of these glasses can miss those of real films by about 2 eV either way. Silica's is 9.9 eV against a measured 8.9 (Afanas'ev and Stesmans, 2000), and MgO's barriers on GaN are 2.3 eV for holes and 0.1 for electrons, against a measured 1.2 and 2.8 (Supardan and colleagues, 2019)."], "against_photoemission": "This very pair wasn't compared. In the check's Ga₂O₃ on GaN, the insulator's conduction edge over the channel's valence edge is 0.38 eV below one group's measured value, and the barrier for holes is within 0.1 eV of one group's measured value. This design may miss by another amount.", "quench_ps": 14.1, "partly_crystallised": false, "strongest_bragg_peak_of_the_cations": 0.17, "barriers_ev": {"electrons": 1.335, "holes": 0.667}, "r2scan_gap_at_one_k_point_ev": 1.714, "largest_force_left_ev_angstrom": 0.043, "structure_from_learned_potential": {"lattice_angstrom": [[9.567, 5.524, 0.0], [-9.567, 5.524, 0.0], [0.0, 0.0, 48.068]], "sites_fractional": [["Ga", 0.0037, 0.5003, 0.5844], ["Ga", 0.1707, 0.8329, 0.5841], ["Ga", 0.002, 0.999, 0.585], ["Ga", 0.1724, 0.3355, 0.5833], ["Ga", 0.3366, 0.6655, 0.5859], ["Ga", 0.3333, 0.1662, 0.5843], ["Ga", 0.5026, 0.4989, 0.5846], ["Ga", 0.668, 0.8308, 0.5823], ["Ga", 0.5028, 0.0025, 0.5823], ["Ga", 0.6689, 0.3335, 0.5751], ["Ga", 0.8368, 0.6669, 0.584], ["Ga", 0.8352, 0.164, 0.5823], ["N", 0.1703, 0.6651, 0.5711], ["N", 0.3357, 0.0007, 0.5699], ["N", 0.1668, 0.166, 0.5708], ["N", 0.3375, 0.5016, 0.5703], ["N", 0.5012, 0.8338, 0.571], ["N", 0.5006, 0.3312, 0.5696], ["N", 0.6687, 0.6638, 0.5702], ["N", 0.835, 0.9981, 0.57], ["N", 0.6702, 0.1667, 0.569], ["N", 0.8374, 0.5009, 0.5702], ["N", 0.0042, 0.8337, 0.5706], ["N", 0.0022, 0.3327, 0.5705], ["Ga", 0.168, 0.6669, 0.5303], ["Ga", 0.333, 1.0, 0.5297], ["Ga", 0.1661, 0.1662, 0.5301], ["Ga", 0.3338, 0.5007, 0.53], ["Ga", 0.4994, 0.8324, 0.5299], ["Ga", 0.4975, 0.333, 0.5288], ["Ga", 0.6667, 0.6657, 0.5298], ["Ga", 0.8341, 0.9994, 0.5295], ["Ga", 0.667, 0.1646, 0.5281], ["Ga", 0.8365, 0.5028, 0.5288], ["Ga", 0.0012, 0.8341, 0.5301], ["Ga", 0.0008, 0.3337, 0.5298], ["N", 0.0, 0.5, 0.5164], ["N", 0.1667, 0.8333, 0.5164], ["N", 0.0, 0.0, 0.5164], ["N", 0.1667, 0.3333, 0.5164], ["N", 0.3333, 0.6667, 0.5164], ["N", 0.3333, 0.1667, 0.5164], ["N", 0.5, 0.5, 0.5164], ["N", 0.6667, 0.8333, 0.5164], ["N", 0.5, 0.0, 0.5164], ["N", 0.6667, 0.3333, 0.5164], ["N", 0.8333, 0.6667, 0.5164], ["N", 0.8333, 0.1667, 0.5164], ["Ga", 0.0, 0.5, 0.4756], ["Ga", 0.1667, 0.8333, 0.4756], ["Ga", 0.0, 0.0, 0.4756], ["Ga", 0.1667, 0.3333, 0.4756], ["Ga", 0.3333, 0.6667, 0.4756], ["Ga", 0.3333, 0.1667, 0.4756], ["Ga", 0.5, 0.5, 0.4756], ["Ga", 0.6667, 0.8333, 0.4756], ["Ga", 0.5, 0.0, 0.4756], ["Ga", 0.6667, 0.3333, 0.4756], ["Ga", 0.8333, 0.6667, 0.4756], ["Ga", 0.8333, 0.1667, 0.4756], ["N", 0.1667, 0.6667, 0.4623], ["N", 0.3333, 1.0, 0.4623], ["N", 0.1667, 0.1667, 0.4623], ["N", 0.3333, 0.5, 0.4623], ["N", 0.5, 0.8333, 0.4623], ["N", 0.5, 0.3333, 0.4623], ["N", 0.6667, 0.6667, 0.4623], ["N", 0.8333, 1.0, 0.4623], ["N", 0.6667, 0.1667, 0.4623], ["N", 0.8333, 0.5, 0.4623], ["N", 0.0, 0.8333, 0.4623], ["N", 1.0, 0.3333, 0.4623], ["Ga", 0.1667, 0.6667, 0.4216], ["Ga", 0.3333, 1.0, 0.4216], ["Ga", 0.1667, 0.1667, 0.4216], ["Ga", 0.3333, 0.5, 0.4216], ["Ga", 0.5, 0.8333, 0.4216], ["Ga", 0.5, 0.3333, 0.4216], ["Ga", 0.6667, 0.6667, 0.4216], ["Ga", 0.8333, 1.0, 0.4216], ["Ga", 0.6667, 0.1667, 0.4216], ["Ga", 0.8333, 0.5, 0.4216], ["Ga", 0.0, 0.8333, 0.4216], ["Ga", 1.0, 0.3333, 0.4216], ["N", 0.0, 0.5, 0.4083], ["N", 0.1667, 0.8333, 0.4083], ["N", 0.0, 0.0, 0.4083], ["N", 0.1667, 0.3333, 0.4083], ["N", 0.3333, 0.6667, 0.4083], ["N", 0.3333, 0.1667, 0.4083], ["N", 0.5, 0.5, 0.4083], ["N", 0.6667, 0.8333, 0.4083], ["N", 0.5, 0.0, 0.4083], ["N", 0.6667, 0.3333, 0.4083], ["N", 0.8333, 0.6667, 0.4083], ["N", 0.8333, 0.1667, 0.4083], ["Ga", 0.0, 0.5, 0.3676], ["Ga", 0.1667, 0.8333, 0.3676], ["Ga", 0.0, 0.0, 0.3676], ["Ga", 0.1667, 0.3333, 0.3676], ["Ga", 0.3333, 0.6667, 0.3676], ["Ga", 0.3333, 0.1667, 0.3676], ["Ga", 0.5, 0.5, 0.3676], ["Ga", 0.6667, 0.8333, 0.3676], ["Ga", 0.5, 0.0, 0.3676], ["Ga", 0.6667, 0.3333, 0.3676], ["Ga", 0.8333, 0.6667, 0.3676], ["Ga", 0.8333, 0.1667, 0.3676], ["N", 0.1667, 0.6667, 0.3543], ["N", 0.3333, 1.0, 0.3543], ["N", 0.1667, 0.1667, 0.3543], ["N", 0.3333, 0.5, 0.3543], ["N", 0.5, 0.8333, 0.3543], ["N", 0.5, 0.3333, 0.3543], ["N", 0.6667, 0.6667, 0.3543], ["N", 0.8333, 1.0, 0.3543], ["N", 0.6667, 0.1667, 0.3543], ["N", 0.8333, 0.5, 0.3543], ["N", 0.0, 0.8333, 0.3543], ["N", 1.0, 0.3333, 0.3543], ["H", 0.3333, 1.0, 0.333], ["H", 0.1667, 0.1667, 0.333], ["H", 0.3333, 0.5, 0.333], ["H", 0.5, 0.8333, 0.333], ["H", 0.6667, 0.6667, 0.333], ["H", 0.6667, 0.1667, 0.333], ["H", 0.8333, 0.5, 0.333], ["H", 0.0, 0.8333, 0.333], ["H", 1.0, 0.3333, 0.333], ["Ga", 0.9967, 0.4945, 0.0006], ["Ga", 0.1645, 0.8304, 0.002], ["Ga", 0.9963, 0.9978, 0.9985], ["Ga", 0.1659, 0.331, 0.0001], ["Ga", 0.3323, 0.6622, 0.0013], ["Ga", 0.3286, 0.1628, 0.9985], ["Ga", 0.501, 0.4982, 0.0007], ["Ga", 0.6649, 0.8352, 0.0028], ["Ga", 0.4977, 0.9971, 0.0013], ["Ga", 0.6641, 0.3333, 0.9989], ["Ga", 0.8314, 0.6638, 0.0023], ["Ga", 0.8315, 0.1668, 0.9983], ["N", 0.1648, 0.6622, 0.0132], ["N", 0.331, 0.9978, 0.0136], ["N", 0.1626, 0.1617, 0.0127], ["N", 0.3344, 0.4977, 0.014], ["N", 0.4965, 0.8308, 0.0144], ["N", 0.4963, 0.329, 0.0127], ["N", 0.6659, 0.6666, 0.0139], ["N", 0.8332, 0.0022, 0.0134], ["N", 0.6631, 0.166, 0.0127], ["N", 0.8312, 0.4974, 0.0141], ["N", 0.998, 0.8324, 0.0135], ["N", 0.9994, 0.3312, 0.0133], ["Ga", 0.1663, 0.6657, 0.0542], ["Ga", 0.3334, 0.0005, 0.0541], ["Ga", 0.1662, 0.1658, 0.0534], ["Ga", 0.3334, 0.4993, 0.0543], ["Ga", 0.4994, 0.8331, 0.0547], ["Ga", 0.4996, 0.3322, 0.0536], ["Ga", 0.6663, 0.6664, 0.0546], ["Ga", 0.8346, 0.0016, 0.0539], ["Ga", 0.6669, 0.1671, 0.0535], ["Ga", 0.833, 0.4991, 0.0544], ["Ga", 0.9999, 0.8341, 0.0542], ["Ga", 1.0, 0.3327, 0.0538], ["N", 0.0, 0.5, 0.0673], ["N", 0.1667, 0.8333, 0.0673], ["N", 0.0, 0.0, 0.0673], ["N", 0.1667, 0.3333, 0.0673], ["N", 0.3333, 0.6667, 0.0673], ["N", 0.3333, 0.1667, 0.0673], ["N", 0.5, 0.5, 0.0673], ["N", 0.6667, 0.8333, 0.0673], ["N", 0.5, 0.0, 0.0673], ["N", 0.6667, 0.3333, 0.0673], ["N", 0.8333, 0.6667, 0.0673], ["N", 0.8333, 0.1667, 0.0673], ["Ga", 0.0, 0.5, 0.1081], ["Ga", 0.1667, 0.8333, 0.1081], ["Ga", 0.0, 0.0, 0.1081], ["Ga", 0.1667, 0.3333, 0.1081], ["Ga", 0.3333, 0.6667, 0.1081], ["Ga", 0.3333, 0.1667, 0.1081], ["Ga", 0.5, 0.5, 0.1081], ["Ga", 0.6667, 0.8333, 0.1081], ["Ga", 0.5, 0.0, 0.1081], ["Ga", 0.6667, 0.3333, 0.1081], ["Ga", 0.8333, 0.6667, 0.1081], ["Ga", 0.8333, 0.1667, 0.1081], ["N", 0.1667, 0.6667, 0.1214], ["N", 0.3333, 1.0, 0.1214], ["N", 0.1667, 0.1667, 0.1214], ["N", 0.3333, 0.5, 0.1214], ["N", 0.5, 0.8333, 0.1214], ["N", 0.5, 0.3333, 0.1214], ["N", 0.6667, 0.6667, 0.1214], ["N", 0.8333, 1.0, 0.1214], ["N", 0.6667, 0.1667, 0.1214], ["N", 0.8333, 0.5, 0.1214], ["N", 0.0, 0.8333, 0.1214], ["N", 1.0, 0.3333, 0.1214], ["Ga", 0.1667, 0.6667, 0.1621], ["Ga", 0.3333, 1.0, 0.1621], ["Ga", 0.1667, 0.1667, 0.1621], ["Ga", 0.3333, 0.5, 0.1621], ["Ga", 0.5, 0.8333, 0.1621], ["Ga", 0.5, 0.3333, 0.1621], ["Ga", 0.6667, 0.6667, 0.1621], ["Ga", 0.8333, 1.0, 0.1621], ["Ga", 0.6667, 0.1667, 0.1621], ["Ga", 0.8333, 0.5, 0.1621], ["Ga", 0.0, 0.8333, 0.1621], ["Ga", 1.0, 0.3333, 0.1621], ["N", 0.0, 0.5, 0.1754], ["N", 0.1667, 0.8333, 0.1754], ["N", 0.0, 0.0, 0.1754], ["N", 0.1667, 0.3333, 0.1754], ["N", 0.3333, 0.6667, 0.1754], ["N", 0.3333, 0.1667, 0.1754], ["N", 0.5, 0.5, 0.1754], ["N", 0.6667, 0.8333, 0.1754], ["N", 0.5, 0.0, 0.1754], ["N", 0.6667, 0.3333, 0.1754], ["N", 0.8333, 0.6667, 0.1754], ["N", 0.8333, 0.1667, 0.1754], ["Ga", 0.0, 0.5, 0.2161], ["Ga", 0.1667, 0.8333, 0.2161], ["Ga", 0.0, 0.0, 0.2161], ["Ga", 0.1667, 0.3333, 0.2161], ["Ga", 0.3333, 0.6667, 0.2161], ["Ga", 0.3333, 0.1667, 0.2161], ["Ga", 0.5, 0.5, 0.2161], ["Ga", 0.6667, 0.8333, 0.2161], ["Ga", 0.5, 0.0, 0.2161], ["Ga", 0.6667, 0.3333, 0.2161], ["Ga", 0.8333, 0.6667, 0.2161], ["Ga", 0.8333, 0.1667, 0.2161], ["N", 0.1667, 0.6667, 0.2294], ["N", 0.3333, 1.0, 0.2294], ["N", 0.1667, 0.1667, 0.2294], ["N", 0.3333, 0.5, 0.2294], ["N", 0.5, 0.8333, 0.2294], ["N", 0.5, 0.3333, 0.2294], ["N", 0.6667, 0.6667, 0.2294], ["N", 0.8333, 1.0, 0.2294], ["N", 0.6667, 0.1667, 0.2294], ["N", 0.8333, 0.5, 0.2294], ["N", 0.0, 0.8333, 0.2294], ["N", 1.0, 0.3333, 0.2294], ["H", 0.3333, 1.0, 0.2507], ["H", 0.1667, 0.1667, 0.2507], ["H", 0.3333, 0.5, 0.2507], ["H", 0.5, 0.8333, 0.2507], ["H", 0.6667, 0.6667, 0.2507], ["H", 0.6667, 0.1667, 0.2507], ["H", 0.8333, 0.5, 0.2507], ["H", 0.0, 0.8333, 0.2507], ["H", 1.0, 0.3333, 0.2507], ["Ga", 0.1121, 0.5349, 0.7827], ["O", 0.3569, 0.9743, 0.7799], ["Ga", 0.689, 0.7165, 0.7474], ["O", 0.8453, 0.716, 0.7318], ["Sr", 0.4489, 0.6566, 0.8145], ["Ga", 0.523, 0.7827, 0.6448], ["O", 0.4242, 0.0576, 0.725], ["Ga", 0.6391, 0.6476, 0.6872], ["O", 0.7969, 0.1926, 0.8513], ["O", 0.4658, 0.9578, 0.9628], ["O", 0.8268, 0.1874, 0.9613], ["Ga", 0.6733, 0.1032, 0.6452], ["O", 0.5185, 0.9945, 0.8686], ["O", 0.973, 0.9787, 0.96], ["O", 0.9964, 0.2854, 0.6697], ["Ga", 0.7582, 0.8569, 0.8047], ["O", 0.3142, 0.7736, 0.8255], ["O", 0.3644, 0.6575, 0.624], ["O", 0.4874, 0.4629, 0.6213], ["O", 0.0506, 0.5496, 0.8164], ["O", 0.5857, 0.5284, 0.7545], ["O", 0.1774, 0.18, 0.8123], ["Ga", 0.9356, 0.8523, 0.7055], ["O", 0.5578, 0.6141, 0.8676], ["Ga", 0.8212, 0.3301, 0.9449], ["O", 0.1476, 0.4624, 0.7252], ["O", 0.9492, 0.5145, 0.6985], ["O", 0.3454, 0.9881, 0.9111], ["Ga", 0.3625, 0.4686, 0.8754], ["O", 0.9065, 0.9925, 0.7188], ["Ga", 0.3382, 0.0011, 0.635], ["Ga", 0.3225, 0.9375, 0.819], ["Ga", 0.3736, 0.8689, 0.8886], ["O", 0.3254, 0.1512, 0.6219], ["O", 0.9294, 0.9484, 0.785], ["O", 0.0076, 0.1904, 0.8883], ["Ga", 0.3452, 0.4941, 0.9477], ["O", 0.513, 0.5052, 0.9617], ["O", 0.3876, 0.1067, 0.8359], ["Ga", 0.8131, 0.8332, 0.9477], ["O", 0.3469, 0.2669, 0.7608], ["O", 0.1694, 0.3485, 0.622], ["O", 0.6136, 0.4783, 0.6956], ["O", 0.3292, 0.4421, 0.9125], ["Ga", 0.4196, 0.1337, 0.7582], ["Ga", 0.5005, 0.8237, 0.9473], ["O", 0.5922, 0.7251, 0.7164], ["O", 0.1937, 0.3434, 0.9629], ["O", 0.516, 0.0335, 0.6207], ["O", 0.7167, 0.2584, 0.666], ["O", 0.4376, 0.4061, 0.8123], ["O", 0.1329, 0.6797, 0.7571], ["O", 0.3575, 0.6572, 0.9625], ["O", 0.9978, 0.4901, 0.6226], ["O", 0.5914, 0.2805, 0.7728], ["Ga", 0.6619, 0.5158, 0.9402], ["O", 0.1995, 0.8361, 0.6218], ["O", 0.6632, 0.8478, 0.9639], ["O", 0.9804, 0.9852, 0.6232], ["O", 0.8273, 0.2274, 0.7213], ["Ga", 0.0413, 0.7926, 0.8852], ["O", 0.9737, 0.6522, 0.9124], ["O", 0.0426, 0.9523, 0.8955], ["Ga", 0.0055, 0.0236, 0.751], ["Sr", 0.3738, 0.4617, 0.7188], ["Ga", 0.5186, 0.3959, 0.7806], ["Ga", 0.8365, 0.5004, 0.8855], ["Sr", 0.0283, 0.6799, 0.6562], ["O", 0.3147, 0.1317, 0.9608], ["O", 0.4745, 0.7882, 0.9096], ["Ga", 0.1613, 0.6167, 0.848], ["Sr", 0.1176, 0.1388, 0.6618], ["Sr", 0.6398, 0.9698, 0.7192], ["O", 0.3483, 0.2978, 0.8689], ["O", 0.3166, 0.3539, 0.672], ["O", 0.6972, 0.4251, 0.8518], ["O", 0.8145, 0.78, 0.6729], ["O", 0.6439, 0.903, 0.8236], ["O", 0.3763, 0.0544, 0.6705], ["O", 0.8792, 0.6753, 0.8661], ["O", 0.6582, 0.8246, 0.7708], ["O", 0.1285, 0.8753, 0.8077], ["O", 0.9234, 0.9516, 0.8393], ["Ga", 0.3426, 0.2443, 0.8331], ["O", 0.6748, 0.8242, 0.6209], ["Ga", 0.6173, 0.7541, 0.8936], ["Sr", 0.5304, 0.2207, 0.8814], ["O", 0.9405, 0.3938, 0.7694], ["Ga", 0.9226, 0.291, 0.8796], ["Ga", 0.9901, 0.3123, 0.7419], ["O", 0.2485, 0.481, 0.7831], ["Ga", 0.7066, 0.5973, 0.8475], ["O", 0.745, 0.9314, 0.8824], ["Ga", 0.3199, 0.9809, 0.9477], ["Ga", 0.831, 0.8207, 0.6352], ["Ga", 0.8758, 0.325, 0.6882], ["Ga", 0.0548, 0.9886, 0.8135], ["O", 0.7038, 0.7113, 0.9214], ["O", 0.831, 0.176, 0.6207], ["O", 0.6081, 0.9429, 0.6658], ["O", 0.8472, 0.6741, 0.6218], ["Ga", 0.6752, 0.0053, 0.8543], ["O", 0.8333, 0.6702, 0.9623], ["O", 0.6705, 0.451, 0.9069], ["Sr", 0.8116, 0.3561, 0.8162], ["O", 0.8153, 0.3197, 0.907], ["Sr", 0.1582, 0.1755, 0.9249], ["Sr", 0.5162, 0.3118, 0.6594], ["Ga", 0.2205, 0.3024, 0.7822], ["Ga", 0.9383, 0.0101, 0.875], ["Ga", 0.0001, 0.3345, 0.634], ["O", 0.7031, 0.6725, 0.8144], ["O", 0.9861, 0.4754, 0.8689], ["Ga", 0.3559, 0.4766, 0.6427], ["O", 0.0997, 0.9194, 0.6864], ["O", 0.193, 0.7693, 0.8739], ["Ga", 0.2758, 0.9502, 0.7009], ["O", 0.159, 0.8195, 0.9627], ["O", 0.9791, 0.5, 0.9617], ["O", 0.2805, 0.5447, 0.8547], ["O", 0.2289, 0.7632, 0.6977], ["O", 0.1319, 0.9604, 0.7457], ["Ga", 0.1667, 0.8536, 0.7698], ["Sr", 0.7523, 0.4566, 0.7329], ["Ga", 0.1224, 0.6118, 0.719], ["O", 0.4904, 0.6321, 0.6659], ["O", 0.0698, 0.2125, 0.7571], ["O", 0.6835, 0.3663, 0.9607], ["Ga", 0.0014, 0.6667, 0.9485]]}, "structure_after_r2scan": {"lattice_angstrom": [[9.567, 5.524, 0.0], [-9.567, 5.524, 0.0], [0.0, 0.0, 48.068]], "sites_fractional": [["Ga", 0.003, 0.501, 0.5846], ["Ga", 0.1698, 0.8329, 0.5842], ["Ga", 0.0012, 0.9991, 0.5852], ["Ga", 0.1713, 0.3359, 0.5835], ["Ga", 0.3363, 0.6659, 0.5859], ["Ga", 0.3322, 0.1661, 0.5844], ["Ga", 0.5013, 0.4988, 0.5847], ["Ga", 0.6676, 0.8313, 0.5825], ["Ga", 0.502, 0.0028, 0.5825], ["Ga", 0.6682, 0.3337, 0.5761], ["Ga", 0.8361, 0.6675, 0.5843], ["Ga", 0.8346, 0.1641, 0.5825], ["N", 0.1699, 0.6655, 0.5711], ["N", 0.3351, 0.0008, 0.5699], ["N", 0.1661, 0.1666, 0.5709], ["N", 0.3365, 0.5018, 0.5703], ["N", 0.501, 0.8343, 0.5709], ["N", 0.5, 0.3312, 0.5698], ["N", 0.6679, 0.6641, 0.5703], ["N", 0.8345, 0.9986, 0.57], ["N", 0.6697, 0.1671, 0.5692], ["N", 0.8366, 0.5013, 0.5704], ["N", 0.0036, 0.8341, 0.5706], ["N", 0.0013, 0.3331, 0.5705], ["Ga", 0.168, 0.667, 0.5304], ["Ga", 0.3329, 0.9999, 0.5298], ["Ga", 0.1659, 0.1663, 0.5303], ["Ga", 0.3336, 0.5007, 0.5301], ["Ga", 0.4994, 0.8325, 0.5301], ["Ga", 0.4977, 0.3331, 0.5291], ["Ga", 0.6667, 0.6659, 0.53], ["Ga", 0.8341, 0.9995, 0.5297], ["Ga", 0.667, 0.165, 0.5285], ["Ga", 0.8361, 0.5027, 0.5291], ["Ga", 0.0011, 0.8342, 0.5302], ["Ga", 0.0008, 0.3338, 0.53], ["N", 0.0, 0.5, 0.5164], ["N", 0.1667, 0.8333, 0.5164], ["N", 0.0, 0.0, 0.5164], ["N", 0.1667, 0.3333, 0.5164], ["N", 0.3333, 0.6667, 0.5164], ["N", 0.3333, 0.1667, 0.5164], ["N", 0.5, 0.5, 0.5164], ["N", 0.6667, 0.8333, 0.5164], ["N", 0.5, 0.0, 0.5164], ["N", 0.6667, 0.3333, 0.5164], ["N", 0.8333, 0.6667, 0.5164], ["N", 0.8333, 0.1667, 0.5164], ["Ga", 0.0, 0.5, 0.4756], ["Ga", 0.1667, 0.8333, 0.4756], ["Ga", 0.0, 0.0, 0.4756], ["Ga", 0.1667, 0.3333, 0.4756], ["Ga", 0.3333, 0.6667, 0.4756], ["Ga", 0.3333, 0.1667, 0.4756], ["Ga", 0.5, 0.5, 0.4756], ["Ga", 0.6667, 0.8333, 0.4756], ["Ga", 0.5, 0.0, 0.4756], ["Ga", 0.6667, 0.3333, 0.4756], ["Ga", 0.8333, 0.6667, 0.4756], ["Ga", 0.8333, 0.1667, 0.4756], ["N", 0.1667, 0.6667, 0.4623], ["N", 0.3333, 1.0, 0.4623], ["N", 0.1667, 0.1667, 0.4623], ["N", 0.3333, 0.5, 0.4623], ["N", 0.5, 0.8333, 0.4623], ["N", 0.5, 0.3333, 0.4623], ["N", 0.6667, 0.6667, 0.4623], ["N", 0.8333, 1.0, 0.4623], ["N", 0.6667, 0.1667, 0.4623], ["N", 0.8333, 0.5, 0.4623], ["N", 0.0, 0.8333, 0.4623], ["N", 1.0, 0.3333, 0.4623], ["Ga", 0.1667, 0.6667, 0.4216], ["Ga", 0.3333, 1.0, 0.4216], ["Ga", 0.1667, 0.1667, 0.4216], ["Ga", 0.3333, 0.5, 0.4216], ["Ga", 0.5, 0.8333, 0.4216], ["Ga", 0.5, 0.3333, 0.4216], ["Ga", 0.6667, 0.6667, 0.4216], ["Ga", 0.8333, 1.0, 0.4216], ["Ga", 0.6667, 0.1667, 0.4216], ["Ga", 0.8333, 0.5, 0.4216], ["Ga", 0.0, 0.8333, 0.4216], ["Ga", 1.0, 0.3333, 0.4216], ["N", 0.0, 0.5, 0.4083], ["N", 0.1667, 0.8333, 0.4083], ["N", 0.0, 0.0, 0.4083], ["N", 0.1667, 0.3333, 0.4083], ["N", 0.3333, 0.6667, 0.4083], ["N", 0.3333, 0.1667, 0.4083], ["N", 0.5, 0.5, 0.4083], ["N", 0.6667, 0.8333, 0.4083], ["N", 0.5, 0.0, 0.4083], ["N", 0.6667, 0.3333, 0.4083], ["N", 0.8333, 0.6667, 0.4083], ["N", 0.8333, 0.1667, 0.4083], ["Ga", 0.0, 0.5, 0.3676], ["Ga", 0.1667, 0.8333, 0.3676], ["Ga", 0.0, 0.0, 0.3676], ["Ga", 0.1667, 0.3333, 0.3676], ["Ga", 0.3333, 0.6667, 0.3676], ["Ga", 0.3333, 0.1667, 0.3676], ["Ga", 0.5, 0.5, 0.3676], ["Ga", 0.6667, 0.8333, 0.3676], ["Ga", 0.5, 0.0, 0.3676], ["Ga", 0.6667, 0.3333, 0.3676], ["Ga", 0.8333, 0.6667, 0.3676], ["Ga", 0.8333, 0.1667, 0.3676], ["N", 0.1667, 0.6667, 0.3543], ["N", 0.3333, 1.0, 0.3543], ["N", 0.1667, 0.1667, 0.3543], ["N", 0.3333, 0.5, 0.3543], ["N", 0.5, 0.8333, 0.3543], ["N", 0.5, 0.3333, 0.3543], ["N", 0.6667, 0.6667, 0.3543], ["N", 0.8333, 1.0, 0.3543], ["N", 0.6667, 0.1667, 0.3543], ["N", 0.8333, 0.5, 0.3543], ["N", 0.0, 0.8333, 0.3543], ["N", 1.0, 0.3333, 0.3543], ["H", 0.3333, 1.0, 0.333], ["H", 0.1667, 0.1667, 0.333], ["H", 0.3333, 0.5, 0.333], ["H", 0.5, 0.8333, 0.333], ["H", 0.6667, 0.6667, 0.333], ["H", 0.6667, 0.1667, 0.333], ["H", 0.8333, 0.5, 0.333], ["H", 0.0, 0.8333, 0.333], ["H", 1.0, 0.3333, 0.333], ["Ga", 0.9969, 0.4969, 0.0001], ["Ga", 0.1651, 0.8327, 0.0017], ["Ga", 0.997, 0.0004, 0.9982], ["Ga", 0.1662, 0.3331, 0.9999], ["Ga", 0.3332, 0.6651, 0.0014], ["Ga", 0.329, 0.1655, 0.9986], ["Ga", 0.5012, 0.5004, 0.0007], ["Ga", 0.6653, 0.8379, 0.0024], ["Ga", 0.4981, 0.9999, 0.0012], ["Ga", 0.6645, 0.3359, 0.9988], ["Ga", 0.8316, 0.6662, 0.0021], ["Ga", 0.8316, 0.1692, 0.9982], ["N", 0.1652, 0.6644, 0.0131], ["N", 0.3312, 0.9999, 0.0136], ["N", 0.1631, 0.164, 0.0127], ["N", 0.335, 0.5001, 0.014], ["N", 0.4974, 0.8337, 0.0144], ["N", 0.4969, 0.3316, 0.0128], ["N", 0.6663, 0.6692, 0.0137], ["N", 0.8337, 0.0044, 0.0133], ["N", 0.6634, 0.1684, 0.0128], ["N", 0.8318, 0.5001, 0.014], ["N", 0.9987, 0.8344, 0.0134], ["N", 0.9999, 0.3338, 0.0132], ["Ga", 0.1662, 0.6659, 0.054], ["Ga", 0.3334, 0.0007, 0.054], ["Ga", 0.1661, 0.166, 0.0533], ["Ga", 0.3334, 0.4995, 0.0542], ["Ga", 0.4996, 0.8336, 0.0547], ["Ga", 0.4996, 0.3325, 0.0535], ["Ga", 0.6664, 0.6667, 0.0544], ["Ga", 0.8346, 0.0019, 0.0537], ["Ga", 0.6668, 0.1674, 0.0535], ["Ga", 0.833, 0.4995, 0.0542], ["Ga", 0.9999, 0.8343, 0.054], ["Ga", 1.0, 0.3331, 0.0536], ["N", 0.0, 0.5, 0.0673], ["N", 0.1667, 0.8333, 0.0673], ["N", 0.0, 0.0, 0.0673], ["N", 0.1667, 0.3333, 0.0673], ["N", 0.3333, 0.6667, 0.0673], ["N", 0.3333, 0.1667, 0.0673], ["N", 0.5, 0.5, 0.0673], ["N", 0.6667, 0.8333, 0.0673], ["N", 0.5, 0.0, 0.0673], ["N", 0.6667, 0.3333, 0.0673], ["N", 0.8333, 0.6667, 0.0673], ["N", 0.8333, 0.1667, 0.0673], ["Ga", 0.0, 0.5, 0.1081], ["Ga", 0.1667, 0.8333, 0.1081], ["Ga", 0.0, 0.0, 0.1081], ["Ga", 0.1667, 0.3333, 0.1081], ["Ga", 0.3333, 0.6667, 0.1081], ["Ga", 0.3333, 0.1667, 0.1081], ["Ga", 0.5, 0.5, 0.1081], ["Ga", 0.6667, 0.8333, 0.1081], ["Ga", 0.5, 0.0, 0.1081], ["Ga", 0.6667, 0.3333, 0.1081], ["Ga", 0.8333, 0.6667, 0.1081], ["Ga", 0.8333, 0.1667, 0.1081], ["N", 0.1667, 0.6667, 0.1214], ["N", 0.3333, 1.0, 0.1214], ["N", 0.1667, 0.1667, 0.1214], ["N", 0.3333, 0.5, 0.1214], ["N", 0.5, 0.8333, 0.1214], ["N", 0.5, 0.3333, 0.1214], ["N", 0.6667, 0.6667, 0.1214], ["N", 0.8333, 1.0, 0.1214], ["N", 0.6667, 0.1667, 0.1214], ["N", 0.8333, 0.5, 0.1214], ["N", 0.0, 0.8333, 0.1214], ["N", 1.0, 0.3333, 0.1214], ["Ga", 0.1667, 0.6667, 0.1621], ["Ga", 0.3333, 1.0, 0.1621], ["Ga", 0.1667, 0.1667, 0.1621], ["Ga", 0.3333, 0.5, 0.1621], ["Ga", 0.5, 0.8333, 0.1621], ["Ga", 0.5, 0.3333, 0.1621], ["Ga", 0.6667, 0.6667, 0.1621], ["Ga", 0.8333, 1.0, 0.1621], ["Ga", 0.6667, 0.1667, 0.1621], ["Ga", 0.8333, 0.5, 0.1621], ["Ga", 0.0, 0.8333, 0.1621], ["Ga", 1.0, 0.3333, 0.1621], ["N", 0.0, 0.5, 0.1754], ["N", 0.1667, 0.8333, 0.1754], ["N", 0.0, 0.0, 0.1754], ["N", 0.1667, 0.3333, 0.1754], ["N", 0.3333, 0.6667, 0.1754], ["N", 0.3333, 0.1667, 0.1754], ["N", 0.5, 0.5, 0.1754], ["N", 0.6667, 0.8333, 0.1754], ["N", 0.5, 0.0, 0.1754], ["N", 0.6667, 0.3333, 0.1754], ["N", 0.8333, 0.6667, 0.1754], ["N", 0.8333, 0.1667, 0.1754], ["Ga", 0.0, 0.5, 0.2161], ["Ga", 0.1667, 0.8333, 0.2161], ["Ga", 0.0, 0.0, 0.2161], ["Ga", 0.1667, 0.3333, 0.2161], ["Ga", 0.3333, 0.6667, 0.2161], ["Ga", 0.3333, 0.1667, 0.2161], ["Ga", 0.5, 0.5, 0.2161], ["Ga", 0.6667, 0.8333, 0.2161], ["Ga", 0.5, 0.0, 0.2161], ["Ga", 0.6667, 0.3333, 0.2161], ["Ga", 0.8333, 0.6667, 0.2161], ["Ga", 0.8333, 0.1667, 0.2161], ["N", 0.1667, 0.6667, 0.2294], ["N", 0.3333, 1.0, 0.2294], ["N", 0.1667, 0.1667, 0.2294], ["N", 0.3333, 0.5, 0.2294], ["N", 0.5, 0.8333, 0.2294], ["N", 0.5, 0.3333, 0.2294], ["N", 0.6667, 0.6667, 0.2294], ["N", 0.8333, 1.0, 0.2294], ["N", 0.6667, 0.1667, 0.2294], ["N", 0.8333, 0.5, 0.2294], ["N", 0.0, 0.8333, 0.2294], ["N", 1.0, 0.3333, 0.2294], ["H", 0.3333, 1.0, 0.2507], ["H", 0.1667, 0.1667, 0.2507], ["H", 0.3333, 0.5, 0.2507], ["H", 0.5, 0.8333, 0.2507], ["H", 0.6667, 0.6667, 0.2507], ["H", 0.6667, 0.1667, 0.2507], ["H", 0.8333, 0.5, 0.2507], ["H", 0.0, 0.8333, 0.2507], ["H", 1.0, 0.3333, 0.2507], ["Ga", 0.1037, 0.5399, 0.7835], ["O", 0.3469, 0.9796, 0.7804], ["Ga", 0.6828, 0.7161, 0.7476], ["O", 0.8379, 0.7145, 0.7317], ["Sr", 0.4404, 0.6613, 0.8155], ["Ga", 0.5235, 0.7855, 0.6451], ["O", 0.411, 0.0765, 0.725], ["Ga", 0.6373, 0.647, 0.6876], ["O", 0.7898, 0.1983, 0.8516], ["O", 0.4656, 0.9629, 0.9627], ["O", 0.8248, 0.1915, 0.9614], ["Ga", 0.6722, 0.1048, 0.6454], ["O", 0.5085, 0.9956, 0.867], ["O", 0.9741, 0.9826, 0.9599], ["O", 0.9933, 0.2892, 0.6701], ["Ga", 0.7513, 0.8644, 0.8039], ["O", 0.3013, 0.7741, 0.825], ["O", 0.3648, 0.66, 0.624], ["O", 0.4837, 0.4612, 0.6212], ["O", 0.0384, 0.5475, 0.8172], ["O", 0.5795, 0.5304, 0.7557], ["O", 0.17, 0.1885, 0.8133], ["Ga", 0.9349, 0.855, 0.7065], ["O", 0.5523, 0.6207, 0.8673], ["Ga", 0.818, 0.3331, 0.9447], ["O", 0.1446, 0.4688, 0.7253], ["O", 0.9441, 0.5178, 0.6989], ["O", 0.3446, 0.9959, 0.911], ["Ga", 0.3583, 0.4757, 0.8755], ["O", 0.8986, 0.9929, 0.7189], ["Ga", 0.3364, 0.0004, 0.6352], ["Ga", 0.3115, 0.9396, 0.8197], ["Ga", 0.3675, 0.8736, 0.8883], ["O", 0.3234, 0.1502, 0.6219], ["O", 0.9253, 0.9606, 0.7858], ["O", 0.0035, 0.1984, 0.8886], ["Ga", 0.3455, 0.4999, 0.9479], ["O", 0.5124, 0.5089, 0.9617], ["O", 0.3721, 0.1076, 0.8368], ["Ga", 0.8138, 0.8394, 0.9472], ["O", 0.3398, 0.2731, 0.7629], ["O", 0.1669, 0.3504, 0.6221], ["O", 0.608, 0.4766, 0.6961], ["O", 0.3288, 0.4535, 0.9126], ["Ga", 0.4128, 0.1412, 0.7595], ["Ga", 0.5009, 0.8297, 0.947], ["O", 0.5848, 0.7209, 0.7164], ["O", 0.195, 0.3474, 0.9628], ["O", 0.5151, 0.0345, 0.6207], ["O", 0.7155, 0.263, 0.665], ["O", 0.4391, 0.4148, 0.815], ["O", 0.1271, 0.6851, 0.7579], ["O", 0.36, 0.6634, 0.9628], ["O", 0.9962, 0.4922, 0.6227], ["O", 0.5845, 0.2853, 0.7746], ["Ga", 0.6618, 0.5224, 0.9402], ["O", 0.1971, 0.8361, 0.6218], ["O", 0.6642, 0.8545, 0.9637], ["O", 0.9789, 0.9853, 0.6232], ["O", 0.8238, 0.2309, 0.721], ["Ga", 0.0336, 0.7986, 0.8852], ["O", 0.967, 0.6585, 0.9124], ["O", 0.0354, 0.9577, 0.896], ["Ga", 0.9969, 0.0283, 0.7514], ["Sr", 0.369, 0.4611, 0.7193], ["Ga", 0.5119, 0.4017, 0.7825], ["Ga", 0.8301, 0.5075, 0.8849], ["Sr", 0.0271, 0.6824, 0.6568], ["O", 0.3147, 0.1359, 0.9609], ["O", 0.471, 0.7952, 0.9094], ["Ga", 0.1517, 0.6198, 0.8483], ["Sr", 0.1128, 0.1412, 0.6621], ["Sr", 0.6528, 0.9698, 0.7201], ["O", 0.3396, 0.3016, 0.8703], ["O", 0.3128, 0.3559, 0.672], ["O", 0.6921, 0.4317, 0.8514], ["O", 0.8124, 0.7812, 0.6735], ["O", 0.6373, 0.9106, 0.8227], ["O", 0.3754, 0.0522, 0.6704], ["O", 0.8718, 0.6826, 0.866], ["O", 0.6595, 0.8361, 0.7691], ["O", 0.1177, 0.8792, 0.8081], ["O", 0.9176, 0.9591, 0.8402], ["Ga", 0.3339, 0.2498, 0.8343], ["O", 0.6746, 0.8255, 0.621], ["Ga", 0.6131, 0.7598, 0.8935], ["Sr", 0.5275, 0.2246, 0.8812], ["O", 0.9335, 0.3999, 0.7689], ["Ga", 0.9162, 0.297, 0.8798], ["Ga", 0.9862, 0.3199, 0.7417], ["O", 0.2401, 0.4853, 0.7841], ["Ga", 0.7005, 0.6033, 0.8468], ["O", 0.7384, 0.938, 0.8824], ["Ga", 0.3194, 0.9855, 0.9475], ["Ga", 0.8296, 0.8215, 0.6358], ["Ga", 0.8718, 0.3295, 0.6882], ["Ga", 0.0486, 0.9961, 0.8145], ["O", 0.7011, 0.7176, 0.9212], ["O", 0.8302, 0.1769, 0.6209], ["O", 0.61, 0.9453, 0.666], ["O", 0.8461, 0.6755, 0.6221], ["Ga", 0.6693, 0.0101, 0.8539], ["O", 0.8321, 0.6749, 0.9622], ["O", 0.6656, 0.4566, 0.9068], ["Sr", 0.7986, 0.3548, 0.8152], ["O", 0.8057, 0.3199, 0.9071], ["Sr", 0.1641, 0.1856, 0.9234], ["Sr", 0.5108, 0.3099, 0.6602], ["Ga", 0.2091, 0.3064, 0.7827], ["Ga", 0.9321, 0.0177, 0.8757], ["Ga", 0.9981, 0.3367, 0.6343], ["O", 0.6965, 0.6807, 0.8139], ["O", 0.9807, 0.4825, 0.87], ["Ga", 0.3556, 0.4794, 0.6429], ["O", 0.0962, 0.9261, 0.6863], ["O", 0.1859, 0.7759, 0.8739], ["Ga", 0.2709, 0.9564, 0.7013], ["O", 0.1593, 0.8226, 0.9624], ["O", 0.9777, 0.504, 0.9615], ["O", 0.2732, 0.5502, 0.8555], ["O", 0.2211, 0.7686, 0.6986], ["O", 0.1155, 0.9571, 0.7454], ["Ga", 0.1568, 0.8581, 0.7703], ["Sr", 0.7456, 0.4563, 0.734], ["Ga", 0.1165, 0.6171, 0.7199], ["O", 0.4919, 0.6338, 0.6655], ["O", 0.0643, 0.2183, 0.7565], ["O", 0.6825, 0.3712, 0.9607], ["Ga", 0.0002, 0.6707, 0.9482]]}, "definitions": "The barrier for holes is the channel's valence edge less the insulator's, and that for electrons is the insulator's conduction edge less the channel's. By our own rule, the glass's valence edge passes over one filled level for every 20 anions, which in oxides usually puts it 0.2 to 0.7 eV under the highest, and with nitrogen can put it further. Its conduction edge passes over up to as many empty levels that are spread over fewer than ten atoms.", "run_times": ["r²SCAN and HSE06 on the channel's crystal (4 atoms): 11 s on 16 vCPUs (Intel Xeon).", "melt, quench and vibrations of the glass with PET-MAD, 6 runs (120 atoms): 3,420 to 3,560 s each on 4 vCPUs (AMD EPYC).", "r²SCAN relaxation of the glass in the DFT code, 6 runs (120 atoms): 211 to 1,237 s each on 16 vCPUs (AMD EPYC).", "levels of the glass in the DFT code, once with HSE06 and twice with dielectric-dependent PBE0, 6 runs (120 atoms): 498 to 1,607 s each on 16 vCPUs (AMD EPYC, Intel Xeon).", "melt and quench of the insulator on the channel with PET-MAD, 10 runs (297 atoms): 1,267 to 2,185 s each on 16 vCPUs (AMD EPYC).", "r²SCAN relaxation of the stack in the DFT code, 10 runs (387 atoms): 347 to 1,345 s each on 16 vCPUs (AMD EPYC, Intel Xeon)."]}